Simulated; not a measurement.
{"formula": "Ta2P5", "space_group": "Pnma", "property": "band gap", "method": {"name": "HSE06, without phonons or spin–orbit coupling, but for the values that name the coupling", "program": "dft", "known_error": "In our tests HSE06 closed several narrow gaps, of up to 0.3 eV, and an optical one of 0.75 eV. A zero can also be false where the real crystal has a lower symmetry."}, "values": {"band_gap_eV": 0.0, "band_gap_with_spin_orbit_eV": 0.0}, "structure": {"cell": {"a": 16.604, "b": 3.401, "c": 7.89}, "sites": [["Ta", "4c", 0.0947, 0.25, 0.1629], ["Ta", "4c", 0.2727, 0.25, 0.1711], ["P", "4c", 0.0224, 0.25, 0.8763], ["P", "4c", 0.04, 0.25, 0.4607], ["P", "4c", 0.1164, 0.25, 0.681], ["P", "4c", 0.315, 0.25, 0.4944], ["P", "4c", 0.3156, 0.25, 0.8456]], "relaxed_in": "r²SCAN", "starting_structure": "a guess, made by putting other elements into another crystal's structure, and relaxing or resizing it with learned potentials"}, "ground_state": {"method": "r²SCAN", "program": "dft", "energy_above_hull_meV_per_atom": 45, "band_gap_eV": 0.0, "band_gap_with_spin_orbit_eV": 0.0, "magnetic_order": "none"}, "notes_on_the_results": {"notes": ["When HSE06 is made self-consistent with spin–orbit coupling, there is still no gap."]}, "run_times": {"this_property": ["HSE06 single point with band energies (28 atoms, 32 k-points, bands at 10 k-points): 49 s on 32 vCPUs (Intel Xeon).", "r²SCAN+SOC single point with band energies (28 atoms, 60 k-points, with a search for the band edges over many further k-points): 1.9 min on 16 vCPUs (Intel Xeon).", "HSE06+SOC single point with band energies (28 atoms, 32 k-points, bands at 5 k-points): 19 min on 16 vCPUs (Intel Xeon).", "Together these used 6.1 vCPU-hours."]}}